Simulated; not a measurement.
{"material": "amorphous Hf₀.₇Al₀.₃O₁.₃₅N₀.₃₄ on GaN", "family": "amorphous insulators on GaN and silicon carbide", "design": {"channel": "GaN", "host": "Hf", "guest": "Al", "share": 0.3, "nitrogen": 0.2}, "what": "one cell of amorphous Hf₀.₇Al₀.₃O₁.₃₅N₀.₃₄", "formula": "Al12Hf28N14O53", "method": "Quenched from the melt with the learned potential PET-MAD, which also gave the vibrations, and relaxed with its cell in r²SCAN (our DFT code). The gap with vibrations is from one snapshot, so its difference from the gap at rest is noisy. A gap is at Γ. It passes over one filled level for every 20 anions, and up to as many empty ones that are spread over fewer than ten atoms. The optical permittivity is from r²SCAN in VASP.", "check_against_measurements": {"summary": "Barriers for holes were compared with 18 photoemission values from three groups, mostly of simple oxides on GaN. A change of insulator within one group's values was 0.63 eV off, against 1.03 eV for predicting no change, but among the metal oxides alone it was hardly better than predicting no change. Barriers for electrons failed the same check (1.6 eV off, no better than no change), and oxynitrides, the interface's own dipole and the other properties are unchecked.", "properties": {"barrier for holes": {"bar": "missed, with an error in a change of 0.63 eV, where 0.5 was allowed and predicting no change gives 1.03", "least_change_taken_as_resolved": "0.65 eV"}}, "failed": {"barrier for electrons": "an error in a change of 1.63 eV, against a bar of 0.50 and 1.60 for predicting no change"}}, "known_limit": "Against 12 measured cases on GaN and SiC, ten of this method's conduction edges were within about 0.8 eV, as often high as low. MgO's was about 3 eV too low, and that of an oxide of Al and Ti 1.5 eV too high. So a change in the barrier for electrons between insulators was no better than predicting none.", "caveats": ["By our own rule, a cell is partly crystallised if its cations' strongest Bragg peak is over half a perfect crystal's. Glassy ones have 0.15 to 0.4 of it, and some lie between.", "The hybrid's gaps of these glasses can miss those of real films by about 2 eV either way. Silica's is 9.9 eV against a measured 8.9 (Afanas'ev and Stesmans, 2000), and MgO's barriers on GaN are 2.3 eV for holes and 0.1 for electrons, against a measured 1.2 and 2.8 (Supardan and colleagues, 2019)."], "quench_ps": 13.8, "partly_crystallised": false, "density_g_cm3": 7.561, "optical_permittivity_zz": 4.218, "gap_ev": {"r2scan": 3.638, "hse06": 4.533, "dielectric_dependent_pbe0": 5.171, "dielectric_dependent_pbe0_with_vibrations": 5.032}, "cations": {"Al": {"anions_around": 4.167, "median_bond_angstrom": 1.807}, "Hf": {"anions_around": 6.143, "median_bond_angstrom": 2.119}}, "largest_force_left_ev_angstrom": 0.051, "structure_from_learned_potential": {"lattice_angstrom": [[11.185, 0.0, 0.0], [0.0, 11.185, 0.0], [0.0, 0.0, 11.185]], "sites_fractional": [["Al", 0.5559, 0.1122, 0.8301], ["O", 0.7602, 0.5105, 0.0243], ["O", 0.1865, 0.5915, 0.0756], ["Al", 0.5129, 0.4351, 0.5322], ["Hf", 0.5969, 0.963, 0.3482], ["O", 0.1421, 0.3215, 0.9739], ["O", 0.5237, 0.5741, 0.6123], ["Hf", 0.2994, 0.0613, 0.2189], ["O", 0.3259, 0.7642, 0.1214], ["O", 0.0751, 0.8073, 0.9886], ["O", 0.4712, 0.3659, 0.6645], ["O", 0.6416, 0.142, 0.3232], ["O", 0.6125, 0.6588, 0.8538], ["N", 0.9109, 0.7709, 0.4707], ["Hf", 0.1231, 0.4254, 0.1304], ["Al", 0.6734, 0.2886, 0.359], ["Hf", 0.8213, 0.4429, 0.1911], ["O", 0.1801, 0.4635, 0.5169], ["Al", 0.3576, 0.2693, 0.7052], ["Hf", 0.7813, 0.2761, 0.7232], ["O", 0.8226, 0.8076, 0.9711], ["Al", 0.8569, 0.189, 0.0418], ["Hf", 0.983, 0.2083, 0.2981], ["Hf", 0.4994, 0.748, 0.5472], ["O", 0.597, 0.9583, 0.8188], ["O", 0.1703, 0.9452, 0.1472], ["O", 0.0882, 0.3656, 0.7467], ["Hf", 0.8454, 0.9183, 0.1133], ["N", 0.1446, 0.0966, 0.799], ["O", 0.8594, 0.405, 0.6179], ["O", 0.6036, 0.7057, 0.1135], ["N", 0.5547, 0.7686, 0.3632], ["Hf", 0.6484, 0.9916, 0.6296], ["Hf", 0.9344, 0.8321, 0.6422], ["O", 0.8102, 0.9371, 0.7094], ["Hf", 0.9802, 0.6911, 0.8725], ["O", 0.942, 0.1835, 0.6944], ["N", 0.8334, 0.3252, 0.3436], ["N", 0.848, 0.2727, 0.8959], ["Hf", 0.4112, 0.4024, 0.2414], ["Al", 0.3458, 0.9921, 0.4776], ["O", 0.0608, 0.2327, 0.4647], ["Al", 0.6388, 0.6076, 0.0028], ["Hf", 0.7157, 0.8048, 0.8141], ["Hf", 0.0879, 0.1182, 0.61], ["Hf", 0.1408, 0.9843, 0.9624], ["O", 0.9609, 0.2926, 0.137], ["Hf", 0.5862, 0.172, 0.1391], ["N", 0.7438, 0.8742, 0.2546], ["O", 0.2446, 0.9988, 0.5994], ["Hf", 0.2429, 0.7436, 0.7619], ["Hf", 0.3676, 0.6029, 0.041], ["Al", 0.2199, 0.5556, 0.3933], ["O", 0.9829, 0.5187, 0.1982], ["Hf", 0.2337, 0.2862, 0.4224], ["O", 0.4289, 0.5752, 0.2157], ["O", 0.3318, 0.3588, 0.8347], ["O", 0.6591, 0.4047, 0.8128], ["O", 0.5853, 0.349, 0.2409], ["O", 0.5181, 0.504, 0.9833], ["N", 0.2216, 0.4228, 0.2892], ["O", 0.1611, 0.1918, 0.257], ["N", 0.1099, 0.6062, 0.7347], ["O", 0.4114, 0.3783, 0.425], ["N", 0.7706, 0.5886, 0.2921], ["O", 0.4006, 0.1275, 0.7696], ["N", 0.648, 0.1604, 0.6985], ["O", 0.9686, 0.8068, 0.2166], ["O", 0.632, 0.7992, 0.6468], ["Hf", 0.3538, 0.2509, 0.9869], ["N", 0.5008, 0.9581, 0.514], ["O", 0.3459, 0.6457, 0.4309], ["Hf", 0.8835, 0.9273, 0.3885], ["Hf", 0.5033, 0.5073, 0.7933], ["O", 0.3264, 0.1281, 0.3952], ["O", 0.2781, 0.9014, 0.8542], ["O", 0.3994, 0.2265, 0.1715], ["O", 0.1373, 0.6694, 0.3151], ["O", 0.3483, 0.7769, 0.6331], ["O", 0.7516, 0.0701, 0.0786], ["O", 0.9952, 0.9914, 0.5264], ["O", 0.2716, 0.0971, 0.0268], ["O", 0.0194, 0.5296, 0.9401], ["O", 0.657, 0.3922, 0.4815], ["O", 0.9303, 0.0479, 0.2542], ["Al", 0.8182, 0.437, 0.4668], ["Hf", 0.0289, 0.227, 0.8581], ["O", 0.4886, 0.0158, 0.2034], ["N", 0.5285, 0.1986, 0.9664], ["O", 0.071, 0.8299, 0.7599], ["N", 0.8563, 0.7027, 0.7465], ["Hf", 0.9409, 0.6559, 0.3359], ["O", 0.9534, 0.5243, 0.4602], ["Hf", 0.1398, 0.7655, 0.1531], ["Al", 0.726, 0.3721, 0.9518], ["Hf", 0.0367, 0.4846, 0.6201], ["Al", 0.2841, 0.0217, 0.7512], ["N", 0.332, 0.6058, 0.8554], ["O", 0.3139, 0.906, 0.342], ["O", 0.7413, 0.9902, 0.4724], ["O", 0.7346, 0.2923, 0.0929], ["Al", 0.6726, 0.7182, 0.2548], ["O", 0.3223, 0.4171, 0.0707], ["O", 0.9845, 0.085, 0.994], ["Hf", 0.3932, 0.7433, 0.2922], ["Hf", 0.1766, 0.4818, 0.8606], ["O", 0.2478, 0.238, 0.6008]]}, "structure_after_r2scan": {"lattice_angstrom": [[11.088, 0.044, -0.007], [0.044, 11.068, -0.212], [-0.007, -0.212, 11.396]], "sites_fractional": [["Al", 0.5611, 0.1225, 0.8288], ["O", 0.746, 0.4849, 0.031], ["O", 0.1814, 0.5724, 0.067], ["Al", 0.5166, 0.4324, 0.5385], ["Hf", 0.5901, 0.9594, 0.3505], ["O", 0.134, 0.3275, 0.9746], ["O", 0.5253, 0.5766, 0.6132], ["Hf", 0.3036, 0.0615, 0.2131], ["O", 0.326, 0.7552, 0.124], ["O", 0.0992, 0.8018, 0.974], ["O", 0.4652, 0.3719, 0.6674], ["O", 0.6402, 0.1399, 0.3205], ["O", 0.6187, 0.6586, 0.8556], ["N", 0.9177, 0.777, 0.4622], ["Hf", 0.1293, 0.3987, 0.1459], ["Al", 0.6772, 0.2873, 0.3617], ["Hf", 0.8208, 0.4324, 0.188], ["O", 0.1804, 0.4719, 0.5212], ["Al", 0.3522, 0.2777, 0.7115], ["Hf", 0.776, 0.2851, 0.7264], ["O", 0.8294, 0.8074, 0.9597], ["Al", 0.8547, 0.1755, 0.0372], ["Hf", 0.9824, 0.2021, 0.2952], ["Hf", 0.4923, 0.7461, 0.5459], ["O", 0.5973, 0.9668, 0.8169], ["O", 0.1719, 0.9444, 0.1422], ["O", 0.0809, 0.3722, 0.7535], ["Hf", 0.8372, 0.9036, 0.1189], ["N", 0.1435, 0.1035, 0.7975], ["O", 0.8616, 0.4093, 0.6205], ["O", 0.6244, 0.7077, 0.1102], ["N", 0.5507, 0.7656, 0.362], ["Hf", 0.6441, 0.9944, 0.6285], ["Hf", 0.9365, 0.838, 0.6368], ["O", 0.808, 0.9411, 0.704], ["Hf", 0.9736, 0.7044, 0.8651], ["O", 0.9408, 0.192, 0.6931], ["N", 0.8385, 0.32, 0.3464], ["N", 0.8324, 0.2583, 0.8971], ["Hf", 0.4187, 0.4017, 0.2475], ["Al", 0.3404, 0.9978, 0.4728], ["O", 0.065, 0.23, 0.4577], ["Al", 0.6454, 0.6022, 0.9996], ["Hf", 0.7136, 0.8069, 0.8056], ["Hf", 0.0869, 0.1276, 0.6091], ["Hf", 0.1454, 0.9876, 0.9585], ["O", 0.9582, 0.2803, 0.1373], ["Hf", 0.5907, 0.1644, 0.1441], ["N", 0.7422, 0.8708, 0.2625], ["O", 0.2452, 0.0065, 0.597], ["Hf", 0.2447, 0.7474, 0.7714], ["Hf", 0.3655, 0.5922, 0.0433], ["Al", 0.2189, 0.5621, 0.3999], ["O", 0.9901, 0.5011, 0.205], ["Hf", 0.2358, 0.2963, 0.4271], ["O", 0.4402, 0.5734, 0.2137], ["O", 0.3279, 0.3642, 0.843], ["O", 0.6542, 0.4047, 0.816], ["O", 0.595, 0.3511, 0.2458], ["O", 0.517, 0.505, 0.9792], ["N", 0.2337, 0.4294, 0.2981], ["O", 0.1606, 0.2156, 0.2408], ["N", 0.112, 0.6118, 0.7422], ["O", 0.4203, 0.3732, 0.4279], ["N", 0.775, 0.5844, 0.2907], ["O", 0.3987, 0.1385, 0.7806], ["N", 0.6441, 0.1669, 0.6954], ["O", 0.9662, 0.7872, 0.1982], ["O", 0.6244, 0.8019, 0.647], ["Hf", 0.3615, 0.2523, 0.9819], ["N", 0.4948, 0.9594, 0.5131], ["O", 0.348, 0.6485, 0.4365], ["Hf", 0.8788, 0.9326, 0.3916], ["Hf", 0.5013, 0.5148, 0.7941], ["O", 0.3171, 0.1304, 0.3887], ["O", 0.285, 0.9132, 0.8504], ["O", 0.41, 0.2221, 0.1702], ["O", 0.1477, 0.673, 0.3091], ["O", 0.3458, 0.7755, 0.6408], ["O", 0.7495, 0.055, 0.0759], ["O", 0.991, 0.9999, 0.5262], ["O", 0.278, 0.0998, 0.0269], ["O", 0.9969, 0.5468, 0.9314], ["O", 0.6621, 0.3908, 0.4859], ["O", 0.9318, 0.0366, 0.2518], ["Al", 0.8251, 0.4347, 0.4713], ["Hf", 0.021, 0.2296, 0.8579], ["O", 0.4883, 0.0086, 0.2008], ["N", 0.5473, 0.2205, 0.9658], ["O", 0.0707, 0.8406, 0.7551], ["N", 0.8555, 0.7074, 0.7308], ["Hf", 0.9443, 0.65, 0.3332], ["O", 0.956, 0.5284, 0.4636], ["Hf", 0.1391, 0.7595, 0.1421], ["Al", 0.6906, 0.3428, 0.9591], ["Hf", 0.0362, 0.4908, 0.6279], ["Al", 0.2839, 0.0279, 0.7476], ["N", 0.3315, 0.6097, 0.8628], ["O", 0.3144, 0.9083, 0.3377], ["O", 0.7339, 0.9949, 0.4731], ["O", 0.7375, 0.2743, 0.103], ["Al", 0.6725, 0.7118, 0.2569], ["O", 0.3293, 0.4065, 0.0809], ["O", 0.9874, 0.0835, 0.9878], ["Hf", 0.3865, 0.7382, 0.2942], ["Hf", 0.1626, 0.4914, 0.8745], ["O", 0.2474, 0.247, 0.6021]]}, "run_times": ["r²SCAN and HSE06 on the channel's crystal in our DFT code (4 atoms): 11 s on 16 vCPUs (Intel Xeon).", "melt, quench and vibrations of the glass with PET-MAD, 6 runs (107 atoms): 1,385 to 3,462 s each on 4 vCPUs (AMD EPYC, Intel Xeon).", "r²SCAN relaxation of the glass in our DFT code, 6 runs (107 atoms): 176 to 462 s each on 16 vCPUs (AMD EPYC, Intel Xeon).", "levels of the glass in our DFT code, once with HSE06 and twice with dielectric-dependent PBE0, 6 runs (107 atoms): 370 to 725 s each on 16 vCPUs (AMD EPYC, Intel Xeon).", "melt and quench of the insulator on the channel with PET-MAD, 10 runs (291 atoms): 1,362 to 1,567 s each on 16 vCPUs (AMD EPYC).", "r²SCAN relaxation of the stack in our DFT code, 10 runs (381 atoms): 504 to 1,273 s each on 16 vCPUs (Intel Xeon)."]}